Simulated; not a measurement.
{"formula": "NaPb2NpO6", "space_group": "P2_1/c", "property": "band gap", "method": {"name": "HSE06, without phonons or spin–orbit coupling, but for the values that name the coupling", "program": "dft", "known_error": "In our three tests on gaps that end in an empty f level, HSE06 without spin–orbit coupling lay 0 to 1.1 eV above the measured optical gap."}, "notes": ["The change that spin–orbit coupling makes to the gap is from HSE06 made self-consistent with it.", "Coordinates of k are in the reciprocal axes of the conventional cell."], "values": {"band_gap_eV": 2.44, "gap_type": "indirect", "valence_top_at": "zone-boundary point k = (0.5, 0.5, −0.5)", "conduction_bottom_at": "Γ", "least_direct_gap_eV": 2.49, "least_direct_gap_at": "zone-boundary point k = (0.5, 0.5, −0.5)", "band_gap_with_spin_orbit_eV": 2.17, "gap_type_with_spin_orbit": "direct, or nearly so", "least_direct_gap_with_spin_orbit_eV": 2.17}, "structure": {"cell": {"a": 5.829, "b": 6.143, "c": 10.459, "beta": 123.25}, "sites": [["Na", "2a", 0, 0, 0], ["Pb", "4e", 0.2516, 0.0594, 0.731], ["Np", "2d", 0.5, 0, 0.5], ["O", "4e", 0.1817, 0.1598, 0.4828], ["O", "4e", 0.2946, 0.7361, 0.4502], ["O", "4e", 0.3621, 0.0548, 0.2648]], "relaxed_in": "r²SCAN", "starting_structure": "a calculated one from the Alexandria database"}, "ground_state": {"method": "r²SCAN", "program": "dft", "energy_above_hull_meV_per_atom": 63, "band_gap_eV": 1.01, "band_gap_with_spin_orbit_eV": 0.82, "magnetic_order": "none"}, "notes_on_the_results": {"notes": ["The coupling changes the ground state's gap by at most a third, and on average narrows its direct gaps by under a third of the least one, so the bands are taken not to be inverted by it."]}, "run_times": {"this_property": ["HSE06 single point with band energies, 3 runs (20 atoms, bands at 8 k-points): from 2.0 min (12 k-points) to 5.8 min (60 k-points) on 16 vCPUs (Intel Xeon), summing to 12 min.", "HSE06+SOC single point with band energies (20 atoms, 30 k-points, bands at 2 k-points): 14 min on 16 vCPUs (Intel Xeon).", "Together these used 6.9 vCPU-hours."]}}